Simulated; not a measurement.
{"material": "amorphous Al₆₀Hf₄₀ oxynitride with 30% N", "family": "amorphous high-κ oxides", "design": {"base": "Al", "second": "Hf", "second_percent": 40, "third": null, "third_percent": 0, "fourth": null, "fourth_percent": 0, "nitrogen": 30}, "nominal_atomic_percent": {"Al": 24.21, "Hf": 16.14, "N": 17.89, "O": 41.75}, "method": "One cell of this glass, which learned potentials quenched from the melt and DFT then relaxed. One cell's values scatter about the glass's. Springs kept the hot anions from pairing. So fast a quench leaves more disorder than a real glass has, and the composition may really crystallise or unmix. VASP then calculated the cells in r²SCAN+rVV10 at one k-point, without spin. A cell counts as relaxed if no force is over 0.15 eV/Å. A learned potential proposes how the ions follow a strain or a field, and directions in which it slides are pinned. That can leave one cell's modulus a fifth too high. The moduli are Voigt's averages, an upper bound. Neighbours are counted within 1.32 times the cation's usual distance to its three nearest anions, and their means are over the cations. The mean bond length averages each kind of bond's median. The formation energy is from the elements' crystals and molecules, whose runs had their own cutoff and k-meshes, with no correction. The electrons' responses are plain r²SCAN's. The spectrum is of independent electrons on a finer mesh, with the empty bands raised by HSE06's shift. Tauc's line is fitted where α is 30,000 to 200,000 per cm, and no gap is given where it ends well below the cells' lowest transitions. The index is at 633 nm, from ε∞ in a finite field, with that spectrum's dispersion.", "check_against_measurements": {"summary": "Against measurements on dense films and bulk glasses of oxides and oxynitrides, this method's mean error, and its root-mean-square error in a change, were: density 1% low and 5% (45 cases); Young's modulus 18% low and 21% (29 cases); index 1% high and 3% (34 cases); dielectric constant κ 3% low and 37% (76 cases); Tauc gap 13% low and 23% (31 cases, and 1 with no value). Over amorphous materials of all sorts, they were 1% high and 2% for 50 bond lengths, and 1% high and 13% for 53 coordination numbers. No formation energy or thermal conductivity was compared.", "properties": {"density": {"bar": "met", "least_change_taken_as_resolved": "12%"}, "Young's modulus": {"bar": "missed, with an error in a change of 21% (23% among films), against a bar of 11% and 64% for predicting no change", "least_change_taken_as_resolved": "26%"}, "refractive index": {"bar": "missed, with an error in a change of 4.1% among films, against a bar of 3.5% and 19% for predicting no change", "least_change_taken_as_resolved": "7%"}, "dielectric constant κ": {"bar": "missed, with an error in a change of 37% (45% among films), against a bar of 15% and 90% for predicting no change", "least_change_taken_as_resolved": "57%"}, "Tauc gap": {"bar": "missed, with an error in a change of 23%, against a bar of 9% and 39% for predicting no change", "least_change_taken_as_resolved": "26%"}, "mean bond length": {"bar": "missed, with an error in a change of 2.7% among films, against a bar of 2% and 22% for predicting no change", "least_change_taken_as_resolved": "4%"}, "mean coordination number": {"bar": "missed, with an error in a change of 13% (15% among films), against a bar of 10% and 69% for predicting no change", "least_change_taken_as_resolved": "17%"}}}, "atoms_in_the_cell": {"Al": 24, "Hf": 16, "N": 18, "O": 41}, "density_g_per_cm3": 6.213, "youngs_modulus_gpa": 176.832, "mean_coordination": 5.0, "mean_bond_length_angstrom": 1.977, "formation_energy_ev_per_atom": -2.787, "static_dielectric_constant": 13.309, "refractive_index": 2.032, "tauc_gap_ev": 4.43, "bulk_modulus_gpa": 143.761, "shear_modulus_gpa": 68.275, "electronic_dielectric_constant": 3.986, "hse06_gap_between_levels_at_gamma_ev": 4.156, "failures": [], "structure_from_the_learned_potential": {"cubic_cell_side_angstrom": 10.578, "positions_angstrom": {"Al": [[10.392, 2.117, 4.679], [0.34, 2.626, 9.679], [8.104, 1.663, 0.065], [6.29, 5.843, 7.776], [10.136, 10.519, 0.593], [0.377, 2.741, 1.873], [3.311, 1.291, 7.877], [4.214, 0.465, 4.932], [4.871, 7.873, 9.794], [5.249, 10.202, 0.707], [5.964, 2.706, 7.944], [8.797, 5.747, 5.824], [6.14, 4.262, 5.295], [8.948, 6.96, 8.453], [5.7, 7.704, 2.734], [1.216, 8.025, 1.728], [7.445, 6.982, 0.421], [7.243, 10.355, 2.661], [7.598, 9.539, 9.135], [8.511, 2.569, 7.337], [7.689, 2.153, 4.787], [4.533, 5.422, 0.841], [0.647, 0.563, 8.197], [1.827, 8.754, 4.309]], "Hf": [[1.876, 5.977, 9.306], [9.032, 8.229, 3.255], [3.769, 8.55, 7.133], [2.272, 9.183, 10.019], [3.491, 2.743, 10.399], [2.498, 0.764, 2.336], [9.138, 9.892, 5.973], [0.622, 4.093, 7.178], [0.518, 5.823, 3.52], [5.814, 2.514, 2.375], [3.554, 6.347, 4.25], [6.672, 8.263, 5.884], [3.123, 3.087, 4.869], [6.912, 4.279, 10.159], [8.438, 4.473, 2.557], [0.49, 7.618, 6.516]], "N": [[2.124, 7.356, 3.14], [2.521, 7.755, 5.786], [9.116, 1.313, 5.781], [6.636, 3.9, 3.598], [7.524, 2.58, 9.04], [6.79, 2.796, 6.294], [10.561, 8.666, 4.667], [1.299, 9.847, 1.45], [7.709, 9.258, 4.46], [10.039, 1.851, 0.534], [1.928, 1.96, 8.88], [3.64, 1.659, 6.184], [3.248, 7.593, 8.869], [4.06, 1.868, 3.481], [5.759, 6.433, 10.432], [10.506, 4.402, 2.315], [8.795, 7.47, 6.644], [5.157, 3.672, 0.729]], "O": [[8.883, 6.031, 4.007], [10.295, 7.207, 2.092], [6.906, 5.71, 6.053], [9.184, 4.205, 6.77], [8.285, 7.979, 9.751], [7.343, 7.484, 2.117], [6.822, 1.129, 3.675], [7.675, 3.05, 1.203], [4.411, 4.635, 5.295], [3.039, 4.894, 10.541], [0.135, 6.895, 8.406], [5.043, 9.694, 5.902], [5.383, 7.434, 4.47], [5.949, 9.387, 9.767], [0.202, 5.742, 5.679], [4.572, 6.326, 2.38], [3.985, 8.876, 0.484], [8.58, 0.036, 10.051], [5.678, 9.44, 2.339], [9.051, 2.942, 3.877], [5.578, 7.484, 7.57], [8.187, 5.43, 0.722], [1.099, 2.899, 5.628], [2.948, 10.125, 8.151], [6.645, 0.789, 1.121], [2.841, 10.17, 4.074], [1.45, 7.462, 0.104], [0.838, 1.663, 3.288], [0.455, 4.338, 9.28], [5.538, 4.394, 8.371], [2.178, 5.227, 7.469], [7.604, 9.7, 7.366], [2.267, 4.812, 3.969], [8.933, 9.911, 2.046], [3.93, 0.885, 0.767], [0.5, 10.132, 9.622], [7.797, 5.65, 8.682], [0.31, 9.803, 7.063], [10.119, 2.05, 8.114], [4.666, 1.884, 8.832], [2.04, 2.522, 1.219]]}}, "structure_relaxed_by_dft": {"cubic_cell_side_angstrom": 10.564, "positions_angstrom": {"Al": [[10.388, 2.112, 4.68], [0.341, 2.624, 9.687], [8.097, 1.66, 0.067], [6.273, 5.838, 7.764], [10.12, 10.494, 0.593], [0.373, 2.726, 1.898], [3.304, 1.291, 7.883], [4.213, 0.471, 4.93], [4.86, 7.872, 9.759], [5.25, 10.188, 0.703], [5.959, 2.706, 7.937], [8.783, 5.755, 5.815], [6.13, 4.252, 5.299], [8.93, 6.954, 8.442], [5.68, 7.683, 2.732], [1.219, 8.003, 1.718], [7.43, 6.979, 0.421], [7.235, 10.318, 2.68], [7.587, 9.533, 9.116], [8.492, 2.555, 7.312], [7.673, 2.19, 4.746], [4.523, 5.416, 0.839], [0.647, 0.569, 8.191], [1.828, 8.744, 4.294]], "Hf": [[1.876, 5.967, 9.292], [9.021, 8.204, 3.241], [3.77, 8.563, 7.113], [2.259, 9.175, 9.998], [3.48, 2.741, 10.387], [2.507, 0.757, 2.33], [9.118, 9.897, 5.956], [0.586, 4.113, 7.166], [0.523, 5.815, 3.527], [5.811, 2.485, 2.363], [3.551, 6.341, 4.259], [6.674, 8.24, 5.878], [3.103, 3.087, 4.866], [6.907, 4.274, 10.142], [8.437, 4.463, 2.54], [0.507, 7.63, 6.516]], "N": [[2.121, 7.338, 3.134], [2.519, 7.755, 5.772], [9.092, 1.333, 5.777], [6.674, 3.844, 3.622], [7.519, 2.575, 9.026], [6.779, 2.786, 6.291], [10.544, 8.642, 4.666], [1.293, 9.831, 1.447], [7.698, 9.246, 4.446], [10.018, 1.845, 0.55], [1.931, 1.93, 8.921], [3.599, 1.648, 6.181], [3.232, 7.589, 8.836], [4.063, 1.868, 3.492], [5.742, 6.432, 10.423], [10.501, 4.407, 2.305], [8.775, 7.475, 6.642], [5.155, 3.674, 0.74]], "O": [[8.879, 6.015, 3.998], [10.281, 7.195, 2.083], [6.888, 5.723, 6.038], [9.145, 4.2, 6.731], [8.263, 7.973, 9.736], [7.323, 7.451, 2.126], [6.813, 1.111, 3.677], [7.667, 3.052, 1.194], [4.409, 4.623, 5.284], [3.037, 4.883, 10.523], [0.128, 6.867, 8.391], [5.047, 9.7, 5.893], [5.37, 7.43, 4.47], [5.937, 9.389, 9.741], [0.19, 5.746, 5.686], [4.56, 6.3, 2.386], [3.974, 8.88, 0.468], [8.568, 0.041, 10.031], [5.674, 9.416, 2.323], [9.069, 2.879, 3.799], [5.573, 7.482, 7.578], [8.179, 5.431, 0.712], [1.088, 2.905, 5.64], [2.931, 10.113, 8.142], [6.643, 0.791, 1.122], [2.866, 10.142, 4.049], [1.448, 7.439, 0.099], [0.877, 1.658, 3.308], [0.456, 4.33, 9.27], [5.518, 4.393, 8.364], [2.176, 5.22, 7.442], [7.598, 9.703, 7.35], [2.255, 4.81, 3.984], [8.917, 9.882, 2.032], [3.956, 0.903, 0.793], [0.483, 10.111, 9.604], [7.779, 5.648, 8.667], [0.308, 9.8, 7.048], [10.125, 2.066, 8.097], [4.664, 1.883, 8.826], [2.028, 2.515, 1.218]]}}, "run_times": ["melt and quench on the learned potential PET-MAD-S 1.6 (with VASP's single points, to correct its pressure), 6 runs (97 to 104 atoms): 5,313 to 10,399 s each on 4 vCPUs (AMD EPYC).", "r²SCAN+rVV10 relaxation in VASP, 6 runs (97 to 104 atoms): 210 to 437 s each on 16 vCPUs (AMD EPYC, Intel Xeon).", "r²SCAN response to a field in VASP, 4 runs (97 to 99 atoms): 1,182 to 1,620 s each on 16 vCPUs (AMD EPYC).", "r²SCAN+rVV10 force constants in VASP, 4 runs (97 to 99 atoms): 464 to 865 s each on 16 vCPUs (AMD EPYC, Intel Xeon).", "r²SCAN+rVV10 elastic constants in VASP, 6 runs (97 to 104 atoms): 791 to 1,166 s each on 16 vCPUs (AMD EPYC).", "HSE06 levels in VASP, 4 runs (97 to 99 atoms): 97 to 250 s each on 16 vCPUs (AMD EPYC, Intel Xeon).", "r²SCAN optical spectrum in VASP, 4 runs (97 to 99 atoms): 517 to 623 s each on 16 vCPUs (AMD EPYC, Intel Xeon)."]}